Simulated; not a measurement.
{"formula": "Lu3ScO6", "space_group": "R-3", "property": "point defect", "of": {"defect": "Sc on Lu's site"}, "method": {"name": "r²SCAN supercell at one k-point, searched from several starting structures in PBEsol, corrected for its size, and set against HSE06's band edges", "program": "VASP 6.6.1, with our DFT code for the band edges and the permittivity, and pydefect 0.10.1 for the correction"}, "notes": ["Charges from +2 to −2 were calculated, in a supercell of 80 atoms whose images lie 10.8 Å apart. There, at one mean-value k-point, away from Γ, VASP relaxed 17 defect structures with PBEsol, and then, with r²SCAN, the best at each charge that the defect held. A relaxation stops, often at its first step in the second functional, once it is predicted to gain under 4 meV more in the first or 8 meV in the second, and that gain is counted. One that runs out of steps may have up to 50 meV left. The size correction (after Kumagai and Oba) uses a static permittivity of 11.4 to 13.1 by axis.", "An electron that might trap itself beside it wasn't sought. Only the nearest neighbours are listed, so longer bonds may be left out.", "The remaining notes are on the crystal's structure and ground state.", "The gap in r²SCAN is typically 20 to 30% too narrow, by our tests."], "caution": "Some of these results are doubtful; see the notes after them.", "structure": {"cell": {"a": 9.266, "c": 10.786}, "sites": [["Lu", "18f", 0.0411, 0.2666, 0.2062], ["Sc", "3a", 0, 0, 0], ["Sc", "3b", 0, 0, 0.5], ["O", "18f", 0.0258, 0.2112, 0.4024], ["O", "18f", 0.0279, 0.1865, 0.8771]], "relaxed_in": "r²SCAN", "starting_structure": "a guess, made by putting other elements into another crystal's structure, and relaxing or resizing it with learned potentials"}, "values": {"stable_charges": null, "transition_levels": null, "formation_energy_with_fermi_level_at_valence_band_top_eV": null, "formation_energy_with_fermi_level_in_mid_gap_eV": null}, "ground_state": {"method": "r²SCAN", "program": "our DFT code", "energy_above_hull_meV_per_atom": 0, "magnetic_order": "none"}, "notes_on_the_results": {"notes": ["The band edges are HSE06's, by our DFT code, 6.0 eV apart. Aligned by the mean electrostatic potential, HSE06's valence-band top lies 0.88 eV below r²SCAN's, and its conduction-band bottom 0.29 eV above r²SCAN's, whose gap is 4.78 eV with the supercell's settings. Unless it is said below, a deep level stays put while those edges move, so its depth changes by that edge's shift.", "The defect's levels aren't settled, since r²SCAN puts Lu's 4f levels so high that they make much of the valence-band top, and would take a hole that belongs elsewhere.", "What follows is what came out all the same, and none of it is settled. As the Fermi level rises through the gap, the defect's charge goes from +1 to 0, then −2. (+1/0) lies 0.35 eV above the valence-band top and 5.60 eV below the conduction-band bottom: its hole traps itself on a pair of O that were 2.80 Å apart. That comes from the closed shell's own orbital, counted from the band edge, which avoids the self-interaction that spreads such a carrier. This level moves with that edge, so HSE06's shift is no part of its depth. This study doesn't try the perfect crystal, which may trap a hole as deeply by itself. (0/−2) lies 5.87 eV above the valence-band top and 0.08 eV below the conduction-band bottom. It takes more than one electron at once, but there the charge −1 lies 0.02 eV higher, so near that a negative U isn't shown.", "At a charge of 0, it has 6 O at 2.08 to 2.23 Å, where Lu had 6 O at 2.16 to 2.29 Å. At a charge of −2, it has 5 O at 2.05 to 2.30 Å, where Lu had 6 O at 2.16 to 2.29 Å (of which 1 O is now 2.64 Å away), and lies 0.3 Å off the site. At a charge of +1 the defect has the trapped hole. It is shared by two O, which close from 2.80 to 2.62 Å and hold 44% and 21% of its orbital.", "At a charge of +2 it can rearrange, but the best such structure that was found misses being stable by 0.08 eV where it comes nearest: it has 6 O at 2.06 to 2.19 Å, where Lu had 6 O at 2.16 to 2.29 Å, and lies 0.4 Å off the site, and two O have formed a bond of 1.56 Å.", "Formation energy, not settled: 0.14 eV with the Fermi level in mid-gap (−0.21 eV at the valence-band top and −0.02 eV at the conduction-band bottom), under the conditions of growth that favour the defect most, with chemical potentials, counted from the elements at 0 K, of 0.00 eV for Sc and −0.01 eV for Lu, in equilibrium with solid Sc₂O₃ from the Materials Project. Under the conditions that favour it least, it costs 0.01 eV more. Where the energy is below zero, the defect would form until it had moved the Fermi level.", "At a charge of +1 the defect can capture an electron from the conduction-band bottom, which frees 5.60 eV. Its luminescence isn't settled, since its levels aren't, so these numbers are only for information. The atoms then move, by 2.3 amu^½ Å in mass-weighted distance, and give 0.91 eV to phonons, so the emission peaks at 4.69 eV. Of that relaxation, 0.32 eV is the correction for the cell's size, mostly for the ions' polarisation beyond it. The motion and its forces are only those within the cell. By the forces that set off that motion, the phonons' mean energy is 54 meV, and so the Huang–Rhys factor is 17. That makes the band 0.52 eV wide at half its height in the cold, and 0.59 eV at 300 K. The two states' parabolas cross 6.1 eV up, which is the classical barrier to capture without light. Any error in HSE06's gap passes into these energies.", "Where Sc has a partly filled d or f shell, its levels are less sure, since r²SCAN misplaces such a shell. That near the conduction-band bottom, and at so high a charge, (0/−2) may not lie in the gap at all, given the error of the correction for the cell's size. (0/−2) lies inside r²SCAN's own conduction band, and is in the gap only if it really stays put while that edge moves to HSE06's."], "on_the_method": {"known_error": "This sort of defect wasn't checked systematically, but donors' levels deeper than 0.1 eV were 0.4 eV from measured ones on average, and anion vacancies' 0.6 eV; formation energies were 0.5 eV off for Schottky and Frenkel pairs, nearly all in halides, and a like calculation of neutral oxygen vacancies was 0.8 eV off."}}, "run_times": {"this_property": ["Our DFT code, r²SCAN single point (20 atoms, 54 k-points): 12 s on 4 vCPUs (AMD EPYC).", "Our DFT code, HSE06 single point (20 atoms, 3×3×3 k-mesh): 44 s on 16 vCPUs (AMD EPYC).", "Our DFT code, r²SCAN single point with band energies (20 atoms, 81 k-points, bands at 4 k-points): 15 s on 4 vCPUs (AMD EPYC).", "Our DFT code, r²SCAN DFPT Γ-point phonons, permittivity and Born charges with their ground state (20 atoms, 54 k-points, further k-points of its own for the field's response): 61 s on 16 vCPUs (AMD EPYC).", "pydefect, finite-size charge corrections, 25 runs: 2 to 5 s each on 4 vCPUs, summing to 66 s.", "Its runs, timed or not, include those on the perfect crystal, and any on an element, but not those behind its hull of competing phases."]}}